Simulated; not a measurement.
{"formula": "Yb4As3", "space_group": "I-43d", "property": "a calculation that gave no result", "of": {"calculation": "a slab", "settings": {"faces": 3, "most_electrons": 2100, "hybrid_electrons": 1200, "states": true, "thickness": 12, "hybrid": false}, "face": "(1 0 0)", "cut": "2 of 3"}, "method": {"name": "a slab, for the crystal as relaxed in r²SCAN+rVV10", "program": "dft"}, "notes": ["The remaining notes are on the crystal's structure and ground state.", "r²SCAN binds trivalent Yb too weakly, by about 0.6 eV for each Yb atom beyond its usual error, and divalent YbCl₂ by 0.4, in our tests against measurement."], "caution": "The crystal's structure or ground state is in some doubt; see the notes after the results.", "structure": {"cell": {"a": 8.698}, "sites": [["Yb", "16c", 0.0684, 0.0684, 0.0684], ["As", "12a", 0.375, 0, 0.25]], "relaxed_in": "r²SCAN+rVV10", "starting_structure": "a calculated one from the Materials Project"}, "ground_state": {"method": "r²SCAN+rVV10", "program": "dft", "energy_above_hull_meV_per_atom": 0, "magnetic_order": "ferromagnetic", "kind_of_order_is_decided_in_this_method": false}, "notes_on_the_results": {"notes": ["The slab of (1 0 0) gave no values. A run needed more time or memory than it was given.", "The remaining notes are on the crystal's structure and ground state.", "The magnetic order is undecided, since the lowest states are too close to rank with confidence. DFT often gives a metal weak moments that the real one lacks, so this one's may not be real.", "r²SCAN puts ytterbium's filled 4f states too high, which often closes a gap, and then makes its magnetic order unreliable. In that functional the crystal's electrons nearly fill whole bands, so the real one may well be a semiconductor.", "Spin–orbit coupling takes the ground state's density of states at the Fermi level from 2.07 to 5.44 per eV per atom. So large a change may come from a sharp peak, and is then unreliable.", "Spin–orbit coupling takes the ground state's largest spin moment from 0.24 to 0.13 μB.", "Its moment on Yb probably comes from its 4f states lying too high, since divalent Yb has none."]}, "run_times": {"this_calculation": ["The learned potential PET-OMat, first guess at the structure, which DFT may not use (14 atoms): 11 s on 4 vCPUs (AMD EPYC).", "The learned potential PET-OMat, screening and relaxations of candidate slabs, 4 runs (at most 96 atoms): from 52 s (1 face) to 1.7 min (8 faces) on 16 vCPUs (AMD EPYC), summing to 4.9 min.", "r²SCAN+rVV10 relaxation in a fixed cell, 4 runs (spin-polarised, cell with vacuum): from 6.9 min (28 atoms, 25 k-points, 7 steps) to 27 min (56 atoms, 15 k-points, 6 steps) on 16 vCPUs, summing to 60 min.", "r²SCAN+rVV10 relaxation in a fixed cell, 2 runs (84 atoms, spin-polarised, cell with vacuum, 6 steps): 39 min (15 k-points) and 44 min (10 k-points) on 32 vCPUs (Intel Xeon).", "r²SCAN+rVV10 single point, 7 runs (spin-polarised): from 6.2 min (28 atoms, 64 k-points, cell with vacuum) to 43 min (28 atoms, 420 k-points) on 16 vCPUs, summing to 2.2 h.", "r²SCAN+rVV10 single point, 3 runs (spin-polarised, cell with vacuum): from 11 min (56 atoms, 32 k-points) to 42 min (84 atoms, 24 k-points) on 32 vCPUs, summing to 68 min.", "r²SCAN+rVV10 single point, unfinished (14 atoms, 760 k-points, spin-polarised): 5.0 h on 16 vCPUs (Intel Xeon).", "r²SCAN+rVV10 single point, with its SCF unconverged, 2 runs (28 atoms, 456 k-points, spin-polarised): 1.8 to 3.9 h each on 32 vCPUs (AMD EPYC).", "r²SCAN+rVV10 single point, out of memory (28 atoms, 456 k-points, spin-polarised): 2 s on 32 vCPUs (Intel Xeon).", "r²SCAN+rVV10 relaxation in a fixed cell, unfinished (84 atoms, 15 k-points, spin-polarised, cell with vacuum): 8.9 h on 32 vCPUs (Intel Xeon).", "Together these used 679 vCPU-hours."]}}